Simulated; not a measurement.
{"formula": "LaCu2GaAl", "space_group": "I-4m2", "property": "optical response and colour of a metal", "method": {"name": "r²SCAN", "program": "dft", "known_error": "In our tests on 21 metals, its reflectance near 633 nm missed the measured one by 4 percentage points in the median, but by 19 to 28 in copper, TiN and AuAl₂, and in an earlier test by 38 in VN."}, "notes": ["The spectrum is that of independent particles, without local fields or spin–orbit coupling. The free electrons' damping isn't calculated, but taken as 0.1 eV. The transitions between bands are smeared by 0.1 eV, and their lifetimes, which would smooth peaks and dips, are left out.", "A reflectance is a flat surface's at normal incidence, and the colour is that of its mirror reflection in daylight. They and ε are means over polarisations. The film is free-standing and has that mean ε, and the sunlight is AM1.5G. The sphere is far smaller than the wavelength, and a value for a range is a mean over photon energy.", "r²SCAN puts the filled d bands of Cu too high, so any transitions from them begin too low, in a true metal by some tenths of an eV. r²SCAN misplaces the f levels of La, so the transitions from or to them are unreliable.", "The lowest plasmon is taken as the first energy at which ε₁ rises through zero with an ε₂ under 2, or under 5 if that zero is sharp. The strongest peak of energy loss can lie far higher. Over 8 eV ε₁ often grazes zero, so the plasmon can be many eV wide, and another zero could have counted. Its energy hasn't been tested against measurement."], "structure": {"cell": {"a": 4.136, "c": 10.777}, "sites": [["La", "2a", 0, 0, 0], ["Cu", "4e", 0, 0, 0.3822], ["Ga", "2c", 0, 0.5, 0.25], ["Al", "2d", 0, 0.5, 0.75]], "relaxed_in": "r²SCAN", "starting_structure": "a calculated one from the Alexandria database"}, "values": {"unscreened_plasma_energy_of_free_electrons_eV": 5.25, "least_unscreened_plasma_energy_over_polarisations_eV": 4.15, "polarisation_of_plasmon_and_onset": "across c", "lowest_plasmon_eV": 13.26, "interband_onset_eV": null, "reflectance_percent": {"450 nm": 52, "550 nm": 55, "633 nm": 54, "650 nm": 54}, "permittivity_at_633_nm": {"ε1": -4.0, "ε2": 17}, "interband_ε2": {"0.5 eV": 46, "0.75 eV": 38, "1 eV": 37, "1.25 eV": 23, "1.5 eV": 15, "2 eV": 16, "3 eV": 9.5, "5 eV": 7.7}, "plasmonic_quality_−ε1/ε2_at_633_nm": 0.24, "colour_CIELAB": {"L*": 79, "a*": 0, "b*": 3, "C*": 3}, "sunlight_absorbed_by_an_opaque_piece_percent": 38, "daylight_through_a_10_nm_film_percent": 30, "width_of_hyperbolic_range_eV": 0.0, "absorption_of_a_small_sphere_in_water_um2_per_um3": {"400 to 700 nm": 20, "700 to 1350 nm": 6.2}, "mean_interband_ε2_from_800_to_2500_nm": 31}, "ground_state": {"method": "r²SCAN", "program": "dft", "energy_above_hull_meV_per_atom": 64, "magnetic_order": "none"}, "notes_on_the_results": {"notes": ["The free electrons' plasma energy is 5.25 eV (5.7 across c and 4.1 along c). The plasmon is given for light polarised across c, where the crystal conducts best. That polarisation's ε₁ first rises through zero at 3.24 eV, but with an ε₂ of 7.6 that is too damped to count as a plasmon. The lowest zero that is sharp, or has little loss, is the plasmon at 13.26 eV.", "Up to 8 eV, the mean ε₂ of the transitions between bands has local peaks of 12 at 4.0 eV and 4.4 at 7.4 eV. For light polarised across c, the ε₂ of the transitions between bands is already over 1 at 0.3 eV, the lowest energy that is looked at, so no onset is given. A clear window, in which it stays under 1 just above the plasmon, is looked for only where the plasmon lies under 5 eV.", "At 633 nm, by axis, ε is −6.7 + 20i across c and 1.3 + 10i along c. Depending on the polarisation, it reflects 61% across c and 40% along c, a contrast of 21 points.", "The absorption of a small sphere of it in water has no strong, clear peak between 0.5 and 5 eV, but rises to 71 μm² per μm³ by 5 eV. The sphere's plasmon needs ε₁ near −3.5 and a small ε₂.", "From 1.91 eV to 2.74 eV, ε₁ is negative for one polarisation and positive for another, and that is the widest of several such stretches. But to count as hyperbolic it has to be larger in size than ε₂ in both, and no such range is 0.05 eV wide. Within that stretch it comes nearest at 2.40 eV, where ε is −6.3 + 12i across c and 4.4 + 13i along c."]}, "run_times": {"this_property": ["r²SCAN single point with independent-particle optics (5 atoms, 800 k-points, 400-point k-mesh for the optics, 74 bands, k·p interpolation between the k-points): 50 s on 4 vCPUs (AMD EPYC)."]}}